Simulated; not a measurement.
{"formula": "CaEuCu2Sb2", "space_group": "P-3m1", "property": "orbital make-up of the electronic states", "method": {"name": "r²SCAN, with Löwdin's projections of the states", "program": "our DFT code", "known_error": "In our tests on 61 crystals, our DFT code and VASP agreed within 0.05 eV on a centre and 1 point on a share nine times in ten, but another choice of orbitals often changes a share by 10 to 60% of itself, and typically moves a centre by 0.1 eV, or by 0.3 for an early metal's d and 0.7 for a metal's p."}, "notes": ["Our DFT code projects the states on free atoms' orbitals, made orthogonal by Löwdin's method, and our own script averages over energy, so counts and shares are approximate.", "A shell's centre is the mean energy of the middle 80% of its filled states, over all its element's atoms, and its marks are the means around their 10% and 90% points. Its count includes its share of the bonds, so a formally empty shell has one too.", "Energies are from the Fermi level, and states are counted down to −12 eV, or −17 for Eu 5d, Sb 5s and Sb 5p. A shell may have gaps between its marks, so its centre is a mean and needn't be a level. Weight in a distant band can pull a mark far out, and the centre too.", "Densities of states are of both spins, and are converged to about 5%, except beside narrow peaks and in dips. Those at the Fermi level are averaged over about 0.1 eV, so beside a steep edge they take in its tail.", "The rest of the states lies in shells that aren't named, such as most elements' outer s, or in no orbital, as between the atoms. Most metals' empty p shells aren't projected on, so their neighbours' counts and shares take in part of that weight.", "The empty d shell of Ca is projected on for the shares, and not for the counts.", "The d shells of Ca and Eu are wide enough to take in part of the neighbours' states, so their weight in the filled states and at the Fermi level can be too high.", "These states are calculated without spin–orbit coupling, which would split Eu 4f and Sb 5p.", "The remaining notes are on the crystal's structure and ground state.", "r²SCAN puts Eu's filled 4f levels too high, which narrows the gap of a compound of divalent Eu or closes it, and its volume can be 5% too small.", "r²SCAN can choose the wrong magnetic order in a metal."], "caution": "The crystal's structure or ground state is in some doubt; see the notes after the results.", "values": {"filled_shells": {"Eu 5d": {"electrons_per_atom": 1.6, "centre_eV": null, "lower_mark_eV": null, "upper_mark_eV": -1.0}, "Eu 4f": {"electrons_per_atom": 6.9, "centre_eV": -0.32, "lower_mark_eV": -0.4, "upper_mark_eV": -0.2}, "Cu 3d": {"electrons_per_atom": 9.8, "centre_eV": -3.38, "lower_mark_eV": -4.1, "upper_mark_eV": -2.4}, "Sb 5s": {"electrons_per_atom": 1.6, "centre_eV": -10.09, "lower_mark_eV": -10.6, "upper_mark_eV": -7.1}, "Sb 5p": {"electrons_per_atom": 4.3, "centre_eV": -3.1, "lower_mark_eV": -5.2, "upper_mark_eV": -1.4}}, "states_at_the_fermi_level_per_eV_per_atom": 0.14, "mean_states_per_eV_per_atom_in_ranges_from_the_fermi_level": {"−1.5 to 0 eV": 0.99, "−0.3 to 0 eV": 1.08, "0 to 0.3 eV": 0.15, "0 to 1.5 eV": 0.4}, "shares_at_the_fermi_level_percent": {"Eu 4f": 34, "Eu 5d": 30, "Sb 5p": 15, "Ca 3d": 6, "Cu 3d": 5, "Sb 5s": 1, "the rest": 9}, "states_at_the_fermi_level_per_eV_per_atom_of_its_element": {"Ca 3d": 0.05, "Eu 5d": 0.26, "Eu 4f": 0.29, "Cu 3d": 0.021, "Sb 5s": 0.003, "Sb 5p": 0.064}}, "structure": {"cell": {"a": 4.449, "c": 8.402}, "sites": [["Ca", "1a", 0, 0, 0], ["Eu", "1b", 0, 0, 0.5], ["Cu", "2d", "1/3", "2/3", 0.2446], ["Sb", "2d", "1/3", "2/3", 0.7551]], "relaxed_in": "r²SCAN", "starting_structure": "a calculated one from the Open Quantum Materials Database"}, "ground_state": {"method": "r²SCAN", "program": "our DFT code", "energy_above_hull_meV_per_atom": 0, "magnetic_order": "ferromagnetic", "kind_of_order_is_decided_in_this_method": false}, "notes_on_the_results": {"notes": ["Part of Eu 5d lies far down, among the s bands, which pull its lower mark down to −9.9 eV, and can pull its centre too, which comes out at −3.70 eV, so neither is given as a value.", "Within 1.5 eV of the Fermi level the density of states, per eV and atom and averaged over about 0.1 eV, is highest (5.30) at −0.30 eV. It stays above half of that from −0.42 to −0.23 eV. Within 1.5 eV of the Fermi level it is lowest (0.094) at −0.60 eV.", "The remaining notes are on the crystal's structure and ground state.", "The magnetic order is undecided, since the lowest states are too close to rank with confidence."]}, "run_times": {"this_property": ["Our DFT code, r²SCAN single point with density of states, 2 runs (6 atoms, 405 k-points, 2,312-point k-mesh for the density of states, spin-polarised): 37 to 49 s each on 16 vCPUs.", "Of these, the runs added for the analysis of the shells (methods run: r²SCAN) used 9.9 vCPU-minutes.", "Of these, the runs added for the analysis of the Fermi level (methods run: r²SCAN) used 13 vCPU-minutes.", "A calculation may also rest on runs that weren't added for it."]}}